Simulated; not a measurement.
{"formula": "TlRu(PO4)2", "space_group": "R-3", "property": "magnetic ground state among collinear orders", "method": {"name": "r²SCAN", "program": "dft", "known_error": "On insulators without a U in our tests, it told rightly whether a magnet has a net moment or is an antiferromagnet in 124 of 135, missed measured ordered moments by 0.4 μB on average, and gave an order to 9 of 22 that really have none. Its competing phases and elements may have used any of our builds. Put on one zero, their energies agreed within 0.13 meV per atom in nine of ten, but about one magnetic run in fifty ended in another state."}, "notes": ["The moments are spins alone, and a site's is that within a sphere whose radius is about 0.4 of its atom's shortest bond. That holds only a third to three quarters of a 4d or 5d ion's spin.", "A label such as O2 counts that element's sites, in the structure's order.", "The values with spin–orbit coupling rest on a further run, with no atom moved and the spins started along c. All the others leave it out.", "The magnetic orders were compared without spin–orbit coupling, which is strong on Ru, and can change which is lowest."], "caution": "Some of these results are doubtful; see the notes after them.", "structure": {"cell": {"a": 4.802, "c": 25.649}, "sites": [["Tl", "3a", 0, 0, 0], ["Ru", "3b", 0, 0, 0.5], ["P", "6c", 0, 0, 0.2327], ["O", "6c", 0, 0, 0.2907], ["O", "18f", 0.0154, 0.3824, 0.8773]], "relaxed_in": "r²SCAN", "starting_structure": "a calculated one, made by putting other elements into a structure from the Materials Project or the Crystallography Open Database and relaxing it with the learned potential PET-OMat"}, "values": {"magnetic_order": "antiferromagnetic", "kind_of_order_is_decided_in_this_method": true, "net_moment_μB_per_formula_unit": 0.0, "site_moments_μB": {"Ru": [1.49, -1.49], "O2": [0.09, -0.09]}, "with_spin_orbit": {"sizes_of_spin_moments_μB": {"Ru": 1.49}}, "without_it_on_the_same_k_points": {"sizes_of_spin_moments_μB": {"Ru": 1.49}}, "list_of_orders": [{"order": "the ground state's order (spins opposed in 2/3 of the Ru–Ru pairs at 4.79 Å and 1/3 at 9.01 Å)", "energy_meV_per_magnetic_atom": -25}, {"order": "spins opposed in 2/3 of the Ru–Ru pairs at 4.79 Å and 2/3 at 9.01 Å", "energy_meV_per_magnetic_atom": -24}, {"order": "parallel spins", "energy_meV_per_magnetic_atom": 0}, {"order": "spins opposed in none of the Ru–Ru pairs at 4.79 Å and all at 9.01 Å", "energy_meV_per_magnetic_atom": 0.0}]}, "ground_state": {"method": "r²SCAN", "program": "dft", "energy_above_hull_meV_per_atom": 26}, "notes_on_the_results": {"notes": ["By their coarse meshes of k-points, the list's energies can be several meV off.", "Spins are opposed in 2/3 of the Ru–Ru pairs at 4.80 Å. The spins form alternating (101) layers, 4.1 Å apart.", "This is the lowest state found from five collinear starts. The list's distances and energies, per Ru, are from rougher runs with fewer k-points, on the structure relaxed from parallel spins. With the two compared states relaxed and with the full k-points, this state lies 26 meV per Ru below parallel spins. The list leaves out the state without moments, which lies at +749.", "By our own fit to the orders' energies, the Ru–Ru pairs at 4.79 Å favour opposed spins, yet this order has 1/3 of them parallel. So a non-collinear order, which this search leaves out, is likely to be lower.", "Without a U, the gap in r²SCAN of a compound with moments on an open d shell can be several times too narrow."]}}